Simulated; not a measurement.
{"property": "adsorption energy", "adsorbate": "SiMe3Cl", "adsorbate_name": "chlorotrimethylsilane", "adsorbate_formula": "C3H9ClSi", "surface": "bare Mo(110)", "series": ["Adsorption of trimethylsilyl compounds, Me3SiX, on bare Mo(110), changing the group X", "Adsorption of the methylchlorosilanes on bare Mo(110), changing the number of Cl", "Adsorption of SiMe3Cl on the close-packed faces of bare metals, changing the metal", "Adsorption of SiMe3Cl on the metals, nitrides and oxides that meet in selective deposition, changing the surface"], "definition": "The energy of the slab with one adsorbate, less those of the relaxed clean slab and the free adsorbate, so that a negative one means binding. It has no zero-point, thermal or spin–orbit term.", "method": "Plane-wave PAW DFT, with a dipole correction and Gaussian smearing of 0.2 eV, extrapolated to none. r²SCAN+rVV10 relaxed the slabs at a cutoff of 570 eV with a Γ-centred 3×3 mesh. rev-vdW-DF2 and vdW-DF2 each relaxed the lowest structure and its references again, with no search of its own (so a looser form may be lower in it) and with the slab scaled to its own lattice, at 510 eV (570 for vdW-DF2). The free adsorbate is in a box, at Γ with 0.01 eV of smearing, relaxed from a conformer that the learned potential OrbMol chose. The DFT code's cutoffs are the middle of a smooth edge, and its single points have its search for lower electronic states. The slab's runs have no spin.", "slab": "The slab was cut from the bulk crystal, with 4 atomic layers. The lowest 2 are held at the bulk's places. Its cell has 64 Mo, and one adsorbate on one side, which is 0.89 per nm².", "search": "The learned potential PET-MAD with D3 and another learned potential proposed poses from 240 starts and 48 further moves. DFT took a few steps in 13 trials, and went on to relax 7. The search was for the whole molecule, and didn't look for its reactions, whose products may lie much lower. Starts were put in contact, so a barrier may lie between the gas and a structure here.", "known_errors": "Against 16 measured energies of NH₃ and small organic molecules on Cu, Ag, Au and Pt, r²SCAN+rVV10 failed our check. It missed them by 0.22 eV on average (31% of their mean), always binding too strongly, and changes between like cases by 0.22 eV (42%). The other methods' errors in the energies were 11% in rev-vdW-DF2, 34% in vdW-DF2 and 55% in RPBE (4 cases). None of those adsorbates had Cl or Si. Against the RPA on its own structures, on Cu, Ru, Mo and TiN, r²SCAN+rVV10 bound molecules more strongly by 0.42 eV on average (44%, in 38 cases), and atoms and radicals by 0.45 eV (12%, in 17). rev-vdW-DF2 did so by 21% and 13%. In 70 random cases, two searches that were at least as thorough as this one differed by over 0.05 eV in five (by up to 1.2 eV, or about 50%), and in a sixth only one of them found a minimum with the molecule whole. So a lower structure is missed in a few per cent or more. In 25 cases, 1.3 to 2 times the area moved the energy by 0.02 eV on average (1%), and 0.19 at most. On ten metallic faces two more held layers moved CO's and O's energies by 0.06 eV on average (2%), and by 0.13 at most.", "adsorption_energy_eV": {"r²SCAN+rVV10": -0.8, "rev-vdW-DF2": -0.69, "vdW-DF2": -0.48}, "agreement": "The 3 functionals agree on the sign. They span 0.32 eV, or 40% of r²SCAN+rVV10's value.", "lower_product_from_another_start": {"about": "So in r²SCAN+rVV10 the whole adsorbate is at best metastable. The barrier to this wasn't calculated and may be high, and other products may lie lower.", "binding": "It is split into C3H9Si (bonded to the surface's Mo) and Cl (bonded to the surface's Mo). Within the adsorbate 1 Si–Cl bond opened.", "energy_from_the_same_zero_eV": {"r²SCAN+rVV10": -2.64, "rev-vdW-DF2": -2.35, "vdW-DF2": -1.3}}, "log10_of_the_desorption_rate_per_s": {"about": "Only an estimate, which takes the binding energy for the barrier. Its prefactor of 1e16 per second is assumed, and could be off by two or three powers of ten. Each 0.1 eV of error in the energy is about another, and r²SCAN+rVV10 mostly binds too strongly, so the true rate is probably higher, and may lie outside the range. A reaction may come first.", "150 °C": {"r²SCAN+rVV10": 6, "range_over_the_functionals": [6, 10]}, "300 °C": {"r²SCAN+rVV10": 9, "range_over_the_functionals": [9, 12]}}, "in_r²SCAN+rVV10": {"geometry": {"about": "A bond here is a distance within 0.4 Å of the sum of two covalent radii, or 0.3 Å with H.", "binding": "Its Cl is bonded to 1 Mo of the surface.", "bonds_to_the_surface": {"adsorbate Cl (which had bonds to 1 Si) to surface Mo": {"ang": [2.65], "bond_index_ICOBI": [0.24]}}, "height_of_its_lowest_Cl_over_the_outermost_Mo_ang": 2.72, "its_most_changed_bonds_free_and_adsorbed_ang": {"Si–Cl": [[2.081, 2.144]]}, "largest_move_in_the_slab_but_for_H_ang": {"Mo": 0.09}, "shortest_distance_to_its_periodic_images_ang": 6.18}, "parts_of_the_energy_eV": {"straining_the_slab": 0.05, "straining_the_adsorbate": 0.06, "between_its_periodic_images_without_the_slab": 0.0, "joining_the_two_in_those_shapes": -0.91}, "rVV10's_term_within_the_whole_eV": -0.44, "bader_charges_e": {"net_on_the_adsorbate's_atoms": -0.06, "at_its_closest_bonds_before_and_after": {"adsorbate Cl (which had bonds to 1 Si)": [-0.81, -0.81], "surface Mo": [-0.07, 0.1]}}, "dipole_of_the_free_adsorbate_debye": 2.26, "work_function_clean_and_covered_eV": [4.74, 3.57], "d_band_centre_of_the_clean_site_from_the_fermi_level_eV": {"Mo": -0.22}, "structure": {"about": "In Å, from the slab's nearest atom, with z along the outward normal.", "cell_ang": [[10.891, 0.0, 0.0], [-3.63, 10.268, 0.0], [0.0, 0.0, 28.0]], "adsorbate": ["Si 0.55 1.87 3.99", "C 1.35 1.96 5.66", "H 0.67 1.58 6.43", "H 2.26 1.36 5.70", "H 1.62 2.99 5.92", "C 0.25 0.12 3.46", "H -0.28 -0.43 4.25", "H -0.41 0.09 2.57", "H 1.17 -0.42 3.22", "C -0.94 2.95 3.85", "H -1.36 2.93 2.83", "H -1.72 2.60 4.53", "H -0.71 3.99 4.09", "Cl 2.05 2.71 2.72"], "nearest_atoms_of_the_slab": ["Mo 0.00 0.00 0.00", "Mo 1.82 2.58 0.08", "Mo -0.92 2.58 -0.03", "Mo -2.73 0.01 -0.01", "Mo -1.81 5.15 -0.01", "Mo 2.74 0.00 -0.03", "Mo -3.62 2.58 -0.01", "Mo 4.56 2.58 -0.02", "Mo 0.91 5.16 -0.02", "Mo 0.92 -2.56 -0.01"]}}, "as_the_other_functionals_relaxed_it": {"rev-vdW-DF2": {"lattice_longer_by_percent": 0.1, "bond_from_its_Cl_to_Mo_ang": 2.65}, "vdW-DF2": {"lattice_longer_by_percent": 2.7, "bond_from_its_Cl_to_Mo_ang": 2.91}}, "orbital_levels_from_the_vacuum_eV": {"about": "An empty level within 1.2 eV of the vacuum is left out.", "r²SCAN+rVV10": {"free_adsorbate": {"highest_filled": -7.3}}}, "runs_below": "They are those on the slab with its adsorbate, and any that ran out of memory. The references' had like inputs, and are left out with their warnings. The first steps were stopped after six on purpose, which the DFT code can call a failure.", "run_times": ["relaxations with a learned potential, and not DFT (78 atoms): 20 s on one shared H100.", "search for poses with the learned potential PET-MAD-S 1.6.0 and D3 (78 atoms): 619 s on 16 vCPUs (AMD EPYC).", "r²SCAN+rVV10 first steps from several poses in the DFT code, 4 runs (78 atoms): 781 to 1,554 s each on 8 vCPUs (AMD EPYC).", "r²SCAN+rVV10 relaxation, 5 runs (78 atoms): 133 to 1,380 s each on 8 vCPUs (AMD EPYC).", "run in the DFT code that needed more memory, 2 runs: 310 to 558 s each on 8 vCPUs (AMD EPYC).", "r²SCAN+rVV10 single point (78 atoms): 308 s on 16 vCPUs (AMD EPYC).", "r²SCAN+rVV10 single point, 4 runs (78 atoms): 434 to 559 s each on 8 vCPUs (AMD EPYC, Intel Xeon).", "rev-vdW-DF2 relaxation, 2 runs (78 atoms): 690 to 740 s each on 8 vCPUs (AMD EPYC, Intel Xeon).", "rev-vdW-DF2 single point, 2 runs (78 atoms): 88 to 97 s each on 8 vCPUs (AMD EPYC).", "vdW-DF2 relaxation, 2 runs (78 atoms): 986 to 1,028 s each on 8 vCPUs (AMD EPYC).", "vdW-DF2 single point, 2 runs (78 atoms): 78 to 116 s each on 16 vCPUs (AMD EPYC, Intel Xeon)."]}